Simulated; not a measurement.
{"formula": "VF4", "space_group": "Pnnm", "property": "electric field gradients and quadrupole couplings", "method": {"name": "r²SCAN+U+rVV10 (U = 1 eV on V)", "program": "dft", "known_error": "In our tests on 74 crystals, none a known magnet or with a U, 83 quadrupole couplings lay typically 10% from the measured ones, but small ones can be far off, and in four salts with nearly degenerate d orbitals Fe's Mössbauer splittings were mostly 1.6 to 3 times too large."}, "notes": ["The gradients are for atoms at rest. Vzz is the tensor's principal value of largest size. A coupling is the size of eQVzz/h, for the isotope's tabulated quadrupole moment Q (Stone, IAEA, INDC(NDS)-0833, 2021). A site's number counts its element's sites in the structure's order.", "The gradients are those of the magnetic state, whose order, uneven filling of the orbitals or slight distortion can give a site a gradient or an asymmetry that the structure's symmetry forbids. Where it makes a site's atoms differ, the largest is given. An NQR line leaves out the hyperfine field of that order, which would split it.", "The remaining notes are on the crystal's structure and ground state.", "In our tests on five chlorides and bromides, the gap in r²SCAN with a U was up to 1.5 eV too narrow. We have tested no fluoride, whose gap may be several eV too narrow.", "r²SCAN+U+rVV10 can choose the wrong magnetic order, or give one to a crystal that really has none.", "A U can give moments to a compound with one d electron that really has none, as it does the metal SrVO₃, and VO₂, whose ions really pair.", "With a U, an order of the d orbitals can distort a crystal far more than it really does."], "caution": "Some of these results are doubtful; see the notes after them.", "structure": {"cell": {"a": 7.702, "b": 8.989, "c": 3.832}, "sites": [["V", "4g", 0.2025, 0.0291, 0], ["F", "4g", 0.0267, 0.8731, 0], ["F", "4g", 0.2903, 0.2037, 0], ["F", "4g", 0.3056, 0.5285, 0], ["F", "4g", 0.36, 0.8936, 0]], "relaxed_in": "r²SCAN+U+rVV10 (U = 1 eV on V)", "starting_structure": "a calculated one from the Materials Project"}, "values": {"sites": {"V": {"Vzz_1e21_V_per_m2": -5.57, "asymmetry": 0.59, "Vzz_axis": "at 58° to its shortest bond (to F)", "isotope": "51V", "quadrupole_coupling_size_MHz": 7.0, "highest_NQR_line_MHz": 1.45}, "F1": {"Vzz_1e21_V_per_m2": 6.94, "asymmetry": 0.93}, "F2": {"Vzz_1e21_V_per_m2": 6.93, "asymmetry": 0.18}, "F3": {"Vzz_1e21_V_per_m2": 13.8, "asymmetry": 0.22}, "F4": {"Vzz_1e21_V_per_m2": 6.99, "asymmetry": 0.33}}}, "ground_state": {"method": "r²SCAN+U+rVV10", "program": "dft", "energy_above_hull_meV_per_atom": 26, "magnetic_order": "antiferromagnetic"}, "notes_on_the_results": {"notes": ["By Löwdin's projections, V's d orbitals hold 2.93 electrons, and dxy + dx²−y² − (dxz + dyz)/2 − dz² is −0.36, with z along the axis of Vzz. These counts move charge from anions to cations, so they compare only between sites with like neighbours, and to about 0.03 electron. A positive imbalance makes Vzz more positive, but uneven p orbitals, which aren't counted, often outweigh it.", "Where the asymmetry is near 1, Vzz's sign and axis say little.", "The remaining notes are on the crystal's structure and ground state.", "The crystal's relaxation began in space group Pnma with 40 atoms in the primitive cell, and ended within 0.03 Å of the higher symmetry of space group Pnnm.", "The crystal lies 26 meV per atom above another structure of this formula, a measured one (COD 1539645) in space group P2_1/c.", "The electrons with a U may settle in several states, and this is the lowest that a search found in this cell."]}, "run_times": {"this_property": ["r²SCAN+U+rVV10 single point with electric field gradients (40 atoms, 80 k-points, spin-polarised): 5.0 min on 16 vCPUs (Intel Xeon).", "r²SCAN+U+rVV10 single point (40 atoms, 80 k-points, spin-polarised): 6.0 min on 16 vCPUs (Intel Xeon).", "Together these used 2.9 vCPU-hours."]}}